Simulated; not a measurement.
{"formula": "Sr8AgSn2", "space_group": "C2/m", "property": "Mössbauer parameters", "of": {"nucleus": "119Sn"}, "method": {"name": "r²SCAN", "program": "dft", "known_error": "These runs use the DFT code's usual PAW data, as the ground state did."}, "notes": ["The parameters are for atoms at rest. Velocities are for the γ ray of 23.87 keV. The splitting has the sign of eQVzz, for the excited level's tabulated quadrupole moment Q of −132 mb (Stone, IAEA, INDC(NDS)-0833, 2021).", "The hyperfine field rests on the calculated magnetic order, leaves out its orbital and dipolar parts, and isn't given as a value. At Sb in Pd₂MnSb it was 15% too large (Phys. Rev. C 13, OSTI 7362589).", "The isomer shift is against CaSnO₃ or SnO₂, from the density at the nucleus by a straight line that is fitted to the measured shifts of 27 sites. How well it ranks similar crystals hasn't been tested.", "Spin–orbit coupling is left out, which can move the gradients at and beside Sn. In our tests it moved some heavy elements' by next to nothing, and Bi's in Bi₂Se₃ by over half.", "The gradients are those of the magnetic state, whose order, uneven filling of the orbitals or slight distortion can give a site a gradient or an asymmetry that the structure's symmetry forbids.", "Where the asymmetry is near 1, the signs and Vzz's axis say little.", "A range runs over a site's atoms, which the magnetic state makes differ."], "caution": "The crystal's structure or ground state is in some doubt; see the notes after the results.", "structure": {"cell": {"a": 21.086, "b": 5.535, "c": 7.849, "beta": 104.15}, "sites": [["Sr", "4i", 0.0932, 0, 0.4432], ["Sr", "4i", 0.1598, 0, 0.9629], ["Sr", "4i", 0.2884, 0, 0.6891], ["Sr", "4i", 0.4671, 0, 0.206], ["Ag", "2a", 0, 0, 0], ["Sn", "4i", 0.3092, 0, 0.2772]], "relaxed_in": "r²SCAN", "starting_structure": "a calculated one from the Alexandria database"}, "values": {"sites": {"Sn": {"isomer_shift_mm_per_s": 1.88, "quadrupole_splitting_mm_per_s": {"from": 0.44, "to": 0.48}, "Vzz_1e21_V_per_m2": {"from": -5.23, "to": -4.88}, "asymmetry": {"from": 0.76, "to": 0.81}, "Vzz_axis": "along b", "contact_hyperfine_field_T": null}}}, "ground_state": {"method": "r²SCAN", "program": "dft", "energy_above_hull_meV_per_atom": null, "magnetic_order": "ferromagnetic", "kind_of_order_is_decided_in_this_method": false}, "notes_on_the_results": {"notes": ["At Sn the calculation gives a contact hyperfine field of +3.3 to +8.5 T, counted as positive along the crystal's net spin moment.", "The remaining notes are on the crystal's structure and ground state.", "DFT often gives a metal weak moments that the real one lacks, so this one's may not be real.", "In its magnetic order, a distortion shifts atoms by up to 0.07 Å, which is averaged out in the structure that is given.", "We don't give the energy above the hull, which is in doubt."]}, "run_times": {"this_property": ["r²SCAN single point with electric field gradients (11 atoms, 480 k-points, spin-polarised): 6.4 min on 16 vCPUs (Intel Xeon).", "r²SCAN single point with electric field gradients on a coarser k-mesh as a check (11 atoms, 200 k-points, spin-polarised): 1.9 min on 16 vCPUs (Intel Xeon).", "Together these used 2.2 vCPU-hours."]}}